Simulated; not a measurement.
{"formula": "SrTe2O6", "space_group": "P312", "property": "electronic permittivity and Born charges", "method": {"name": "HSE06 perturbation theory, with the ions held, on the structure from r²SCAN", "program": "dft", "known_error": "In our tests of HSE06 on 19 crystals without moments, the electronic permittivity was typically 2% from the measured one, and at worst 35% too low."}, "notes": ["The indices and the reflectance, at normal incidence, hold well below the gap and above the vibrations, and the polarisability is by Clausius and Mossotti's relation. A single permittivity is a mean over directions, and the single index and the reflectance follow from the mean electronic permittivity. The principal indices are listed lowest first, and the birefringence is their spread.", "Tensors have x along a and y in the plane of a and b, and a Born tensor is that of the atom at its site's listed position, with a row for each direction of the field. An element's sites are numbered in the structure's order.", "The values leave out spin–orbit coupling.", "The remaining notes are on the crystal's structure and ground state.", "The gap in r²SCAN is typically 20 to 30% too narrow, by our tests."], "caution": "Some of these results are doubtful; see the notes after them.", "structure": {"cell": {"a": 5.53, "c": 5.237}, "sites": [["Sr", "1a", 0, 0, 0], ["Te", "1d", "1/3", "2/3", 0.5], ["Te", "1f", "2/3", "1/3", 0.5], ["O", "6l", 0.0334, 0.3884, 0.7085]], "relaxed_in": "r²SCAN", "starting_structure": "a calculated one from the Open Quantum Materials Database"}, "values": {"electronic_permittivity": 3.92, "refractive_index": 1.98, "principal_refractive_indices": [1.716, 2.101, 2.101], "birefringence": 0.385, "reflectance_below_the_gap": 0.108, "electronic_polarisability_Å3_per_formula_unit": 16.3, "electronic_permittivity_tensor": [[4.41, 0, 0], [0, 4.41, 0], [0, 0, 2.94]], "born_charges_e": [{"site": "Sr", "mean": 2.75, "tensor": [[2.53, 0, 0], [0, 2.53, 0], [0, 0, 3.17]]}, {"site": "Te1", "mean": 4.9, "tensor": [[6.11, 0, 0], [0, 6.11, 0], [0, 0, 2.47]]}, {"site": "Te2", "mean": 5.61, "tensor": [[7.11, 0, 0], [0, 7.11, 0], [0, 0, 2.62]]}, {"site": "O", "mean": -2.21, "tensor": [[-3.47, -1.01, -0.43], [-0.49, -1.78, 0.36], [-0.6, 0.36, -1.38]]}]}, "ground_state": {"method": "r²SCAN", "program": "dft", "energy_above_hull_meV_per_atom": 119, "magnetic_order": "none"}, "notes_on_the_results": {"notes": ["The structure's stability wasn't tested in HSE06. In r²SCAN a vibration at Γ is imaginary, at 165i cm⁻¹.", "The remaining notes are on the crystal's structure and ground state.", "Another structure of this formula, one built by analogy with a form of BaTe₂O₆, in space group Cmcm, lies 58 meV per atom below the crystal."]}, "run_times": {"this_property": ["HSE06 single point (9 atoms, 3×3×3 k-mesh): 11 s on 16 vCPUs (Intel Xeon).", "HSE06 DFPT permittivity and Born charges with their ground state (9 atoms, 3×3×3 k-mesh, further k-points of its own for the field's response): 27 s on 16 vCPUs (Intel Xeon).", "Together these used 10 vCPU-minutes."]}}